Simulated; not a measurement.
{"formula": "CoCr2O4", "space_group": "Fd-3m", "property": "relaxed structure and ground state", "method": {"name": "MS2", "program": "VASP 6.6.1", "in_general": "The crystal is relaxed with density functional theory in VASP, a plane-wave PAW code, using MS2, a meta-GGA functional, with spin. DFT starts from a learned potential's guess (PET-MAD or PET-OMat) where that lies near the starting structure, and from the starting structure too where the guess goes far. A few collinear magnetic orders are tried wherever a moment survives, and the relaxation keeps the starting symmetry unless such an order lowers it. All this is at 0 K, for perfectly ordered crystals, without zero-point energy, spin–orbit coupling, a Hubbard U or long-range dispersion forces. VASP gives the energies, forces and stresses, and our own optimiser moves the atoms and the cell, with the stress corrected for the finite cutoff. In our tests, runs on one structure settled in states up to 0.17 eV per atom apart, and volumes were up to 8% too small."}, "values": {"volume_Å3_per_atom": 10.28, "density_g_per_cm3": 5.24, "formation_energy_eV_per_atom": -2.048, "band_gap_eV": 2.02, "least_direct_gap_eV": 2.08, "magnetic_order": "ferrimagnetic", "net_spin_moment_μB_per_formula_unit": 0.0, "largest_atomic_spin_moment_μB": 2.37}, "structure": {"origin_choice": 2, "cell": {"a": 8.318}, "sites": [["Co", "8a", 0.125, 0.125, 0.125], ["Cr", "16d", 0.5, 0.5, 0.5], ["O", "32e", 0.2612, 0.2612, 0.2612]], "relaxed_in": "MS2", "starting_structure": "a measured one from the Crystallography Open Database", "before_relaxation": {"space_group": "Fd-3m", "origin_choice": 2, "cell": {"a": 8.335}, "sites": [["Co", "8a", 0.125, 0.125, 0.125], ["Cr", "16d", 0.5, 0.5, 0.5], ["O", "32e", 0.261, 0.261, 0.261]]}}, "measured": ["Measured at an unlisted temperature: a = 8.335 Å (Polyhedron, 1986; COD 9013147). The relaxed volume is 0.6% smaller. In the measured cell, the relaxed fractional coordinates put every atom within 0.01 Å of its measured place."], "notes_on_the_results": {"notes": ["Relaxed CoCr₂O₄: space group Fd-3m, 14 atoms in the primitive cell, 10.28 Å³ per atom, 5.24 g/cm³", "Neighbours: Co has 4 O at 1.96 Å [CoO₄ tetrahedron]. Cr has 6 O at 1.99 Å [CrO₆ octahedron, angles 84 to 96°]. O has 1 Co at 1.96 Å and 3 Cr at 1.99 Å. The shortest Cr–Cr distance is 2.94 Å, Co–Cr 3.45 Å and Co–Co 3.60 Å.", "Formation energy: −2.048 eV per atom, from ferromagnetic fcc Co (space group Fm-3m, not its usual form), antiferromagnetic bcc Cr (space group Im-3m) and O₂ molecules.", "Magnetism: undecided, since the lowest states are too close to rank with confidence. One has a net moment of 3.0 μB per formula unit, and the results here are for another, which is ferrimagnetic, with no net moment. Spins are opposed in half of the Cr–Cr pairs at 2.94 Å and in 3/4 of the Co–Cr pairs at 3.45 Å. The moments within atomic spheres, whose radii are about 0.4 of each atom's shortest bond and so grow with it, are Co 2.36; Cr 2.37 and −2.34; O 0.03 μB.", "This is the lowest state found from 11 collinear starts. On the structure relaxed from parallel spins, rougher runs with fewer k-points give the states these energies in meV per Co or Cr atom, by the share of pairs that are opposed: Co opposed to Cr (none of Cr–Cr at 2.95 Å, all of Co–Cr at 3.46 Å and none of Co–Co at 3.62 Å), −80; this order (half of Cr–Cr at 2.95 Å, 3/4 of Co–Cr at 3.46 Å and none of Co–Co at 3.62 Å), −79; 2/3 of Cr–Cr at 2.95 Å, half of Co–Cr at 3.46 Å and all of Co–Co at 3.62 Å, −68; parallel, 0. With each relaxed and with the full k-points, this state lies 85 meV per Co or Cr atom below parallel spins. The order that is lowest in the list was relaxed too, and ended clearly higher. The list leaves out further states, from −68 up.", "This order strains the crystal by up to 1.0% and shifts atoms by up to 0.01 Å, which is averaged out in the structure above.", "Band gap (MS2): 2.02 eV, indirect, from a point near k = (0.65, 0.65, 0) to X. Both edges belong to the spin of the negative moments. The least direct gap within one spin is 2.08 eV, at X. Here k is in the reciprocal axes of the conventional cell."]}, "run_times": {"this_calculation": ["VASP, MS2 single point, 16 runs: from 2.7 min (14 atoms, 3×3×3 k-mesh, spin-polarised, light settings) to 25 min (28 atoms, 32 k-points, spin-polarised, light settings) on 4 vCPUs, summing to 98 min.", "VASP, MS2 single point, 2 runs (spin-polarised): 4.7 min (14 atoms, 5×5×5 k-mesh) and 35 min (28 atoms, 32 k-points, light settings) on 16 vCPUs.", "The learned potential PET-OMat, finite-difference Hessian to precondition DFT's relaxation, 4 runs: from 8 s (14 atoms) to 12 s (28 atoms) on 4 vCPUs (AMD EPYC), summing to 37 s.", "VASP, MS2 relaxation, 4 runs (3×3×3 k-mesh, spin-polarised): from 6.1 min to 27 min (both of those: 14 atoms, 3 steps) on 16 vCPUs, summing to 68 min.", "VASP, MS2 single point with band energies (14 atoms, 5×5×5 k-mesh, bands at 108 k-points, spin-polarised): 3.3 h on 16 vCPUs (AMD EPYC).", "Together these used 89 vCPU-hours."]}}